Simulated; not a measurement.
{"formula": "UTiNb2O10", "space_group": "Fddd", "property": "band gap", "method": {"name": "HSE06, without phonons or spin–orbit coupling, but for the values that name the coupling", "program": "dft"}, "notes": ["HSE06's band edges were sought on its k-mesh, at points where the ground state's bands lie at or near their edges, and where its own levels pointed to a narrower gap. So a place that symmetry doesn't fix is usually taken from those bands, and is only rough.", "The change that spin–orbit coupling makes to the gap is from HSE06 made self-consistent with it.", "Coordinates of k are in the reciprocal axes of the conventional cell."], "values": {"band_gap_eV": 4.12, "gap_type": "indirect", "valence_top_at": "Γ", "conduction_bottom_at": "near k = (0.5, 0, 0)", "least_direct_gap_eV": 4.2, "least_direct_gap_at": "Γ", "band_gap_with_spin_orbit_eV": 3.95, "gap_type_with_spin_orbit": "indirect, but nearly direct", "least_direct_gap_with_spin_orbit_eV": 3.98}, "structure": {"origin_choice": 2, "cell": {"a": 7.239, "b": 12.479, "c": 16.902}, "sites": [["U", "8a", 0.125, 0.125, 0.125], ["Ti", "8b", 0.125, 0.125, 0.625], ["Nb", "16g", 0.125, 0.125, 0.4029], ["O", "16f", 0.125, 0.3289, 0.125], ["O", "16g", 0.125, 0.125, 0.0197], ["O", "16g", 0.125, 0.125, 0.5085], ["O", "32h", 0.0746, 0.2735, 0.8744]], "relaxed_in": "r²SCAN", "starting_structure": "a calculated one from the Materials Project"}, "ground_state": {"method": "r²SCAN", "program": "dft", "energy_above_hull_meV_per_atom": 0, "band_gap_eV": 2.51, "band_gap_with_spin_orbit_eV": 2.3, "magnetic_order": "none"}, "notes_on_the_results": {"notes": ["A uranyl group also absorbs light from about 2.5 eV (Skrodzki et al., 2018, Sci. Rep. 8, 11629), by an excitation within the group, which a band gap leaves out."]}, "run_times": {"this_property": ["HSE06 single point with band energies, 2 runs (28 atoms): 1.9 min (15 k-points, bands at 2 k-points) and 2.6 min (32 k-points, bands at 1 k-point) on 16 vCPUs (AMD EPYC).", "HSE06+SOC single point with band energies (28 atoms, 15 k-points, bands at 2 k-points): 6.8 min on 32 vCPUs (AMD EPYC).", "Together these used 4.8 vCPU-hours."]}}